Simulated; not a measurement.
{"formula": "ZnWO3F2", "space_group": "Cmcm", "property": "point defect", "of": {"defect": "Li on Zn's site"}, "method": {"name": "r²SCAN supercell at one k-point, searched from several starting structures in PBEsol, corrected for its size, and set against HSE06's band edges", "program": "VASP 6.6.1, with our DFT code for the band edges and the permittivity, and pydefect 0.10.1 for the correction", "known_error": "Twenty-four acceptors' levels were 0.26 eV from measured ones on average, and mostly too deep, and localised holes were up to 0.8 eV too deep; formation energies were 0.5 eV off for Schottky and Frenkel pairs, nearly all in halides, and a like calculation of neutral oxygen vacancies was 0.8 eV off."}, "notes": ["Charges from +1 to −1 were calculated, in a supercell of 70 atoms whose images lie 9.6 Å apart. There, at one mean-value k-point, away from Γ, VASP relaxed nine defect structures with PBEsol, and then, with r²SCAN, the best at each charge that the defect held. A relaxation stops, often at its first step in the second functional, once it is predicted to gain under 4 meV more in the first or 8 meV in the second, and that gain is counted. One that runs out of steps may have up to 50 meV left. The size correction (after Kumagai and Oba) uses a static permittivity of 9 to 62 by axis.", "Only the nearest neighbours are listed, so longer bonds may be left out. In such a compound of W, HSE06's gap may be too wide as well as too narrow, and the levels' depths err with it. The edges' error also passes into the formation energies of charged states, and of those with a shallow or localised carrier.", "The remaining notes are on the crystal's structure and ground state.", "In a wide-gap oxide of Ti, V, Nb, Ta, Mo or W, the gap in r²SCAN is typically 0 to 15% below the measured edge of absorption, by our tests."], "caution": "Some of these results are doubtful; see the notes after them.", "values": {"host_band_gap_eV": 5.04, "stable_charges": [0, -1], "further_charges_may_be_stable": true, "transition_levels": [{"charges": "0/-1", "above_valence_band_eV": 1.37, "below_conduction_band_eV": 3.67, "kind": "hole localised at the defect"}], "formation_energy_with_fermi_level_at_valence_band_top_eV": {"0": 1.86, "-1": 3.24}, "formation_energy_with_fermi_level_in_mid_gap_eV": 0.72, "growth_for_these_energies": {"favours_the_defect": "most", "chemical_potentials_from_elements_at_0_K_eV": {"Li": -3.83, "Zn": -2.75}, "in_equilibrium_with": ["the phases into which the crystal would decompose, in its place", "O₂ gas at 1000 K and 1 bar", "solid ZnF₂ from the Materials Project", "solid WO₃ from the Materials Project", "solid Li₂WO₂F₄ from the Materials Project"]}, "unpaired_electrons": {"0": 1, "-1": 0}, "capture_of_a_carrier": {"charge_before": 0, "captures": "electron", "zero_phonon_line_eV": 3.67, "relaxation_energy_eV": 1.66, "mean_phonon_energy_meV": 61, "huang_rhys_factor": 27.2, "classical_barrier_to_nonradiative_capture_eV": 0.6, "emission_peak_if_radiative_eV": 2.0, "emission_width_at_300_K_eV": 0.83}}, "structure": {"cell": {"a": 3.655, "b": 10.042, "c": 9.627}, "sites": [["Zn", "4a", 0, 0, 0], ["W", "4c", 0, 0.2686, 0.25], ["O", "4c", 0, 0.8136, 0.25], ["O", "8f", 0, 0.157, 0.11], ["F", "8f", 0, 0.4296, 0.1095]], "relaxed_in": "r²SCAN", "starting_structure": "a calculated one from the Open Quantum Materials Database"}, "ground_state": {"method": "r²SCAN", "program": "our DFT code", "energy_above_hull_meV_per_atom": 14, "magnetic_order": "none"}, "notes_on_the_results": {"notes": ["Aligned by the mean electrostatic potential, HSE06's valence-band top lies 0.82 eV below r²SCAN's, and its conduction-band bottom 0.42 eV above r²SCAN's, whose gap is 3.81 eV with the supercell's settings. These values leave out spin–orbit coupling, which narrows the ground state's gap by 0.03 eV. Unless it is said below, a deep level stays put while those edges move, so its depth changes by that edge's shift.", "At the level (0/−1) the hole is localised on a pair of O that were 2.71 Å apart. Its energy is taken from the orbital that it empties, in the distorted cell with that orbital filled, since r²SCAN would spread it out, and moves with the valence-band top from r²SCAN to HSE06. It isn't known whether the defect can turn positive, since no starting structure put a second hole into the first one's distortion.", "At a charge of −1, it has 2 O at 1.93 Å and 2 F at 2.01 Å, where Zn had 2 O at 1.90 Å and 4 F at 2.22 Å (of which 2 F are now 2.84 Å away), and lies 0.5 Å off the site. At a charge of 0 the defect has the localised hole. It is shared by two O, which close from 2.71 to 2.42 Å and hold 60% and 34% of its orbital. Farther out, one F at 2.77 Å moves most, by 0.30 Å.", "These energies put the crystal 14 meV per atom above its competing phases of other formulas, which is within the functional's error, so it is taken as level with them, which narrows the chemical potentials' range or fixes them.", "At a charge of 0 the defect can capture an electron from the conduction-band bottom, which frees 3.67 eV. The atoms then move, by 4.3 amu^½ Å in mass-weighted distance, and give 1.66 eV to phonons, so the emission peaks at 2.00 eV. Of that relaxation, 0.47 eV is the correction for the cell's size, mostly for the ions' polarisation beyond it. The motion and its forces are only those within the cell. By the forces that set off that motion, the phonons' mean energy is 61 meV, and so the Huang–Rhys factor is 27. That makes the band 0.75 eV wide at half its height in the cold, and 0.83 eV at 300 K. The two states' parabolas cross 0.60 eV up, which is the classical barrier to capture without light. Any error in HSE06's gap passes into these energies. Stiff modes rule the phonons' mean energy, so the Huang–Rhys factor is a lower bound. The electron is taken from its band's edge, though by this method it first traps itself in this crystal, by 0.40 eV, which would lower the zero-phonon line by as much. In our tests in GaN, this method's emission peaks were 0.15 to 0.9 eV too low.", "By this method a hole also traps itself in the perfect crystal, by 1.04 eV, so no more than the rest of its depth binds it to the defect.", "F₂ and O₂ are taken as no richer than at 1000 K and 1 bar, and all else is at 0 K. With the Fermi level less than 1.80 eV below the conduction-band bottom its energy is below zero, so it would form until it had pushed the Fermi level back.", "The remaining notes are on the crystal's structure and ground state.", "The crystal's relaxation began in space group P2_1/m with 14 atoms in the primitive cell, and ended within 0.03 Å of the higher symmetry of space group Cmcm."]}, "run_times": {"this_property": ["Our DFT code, r²SCAN single point, 2 runs (14 atoms): 8 s (60 k-points) and 16 s (234 k-points) on 4 vCPUs (AMD EPYC).", "Our DFT code, HSE06 single point with band energies (14 atoms, 30 k-points, bands at 7 k-points): 61 s on 16 vCPUs (AMD EPYC).", "Our DFT code, r²SCAN single point with band energies (14 atoms, 108 k-points, bands at 4 k-points): 12 s on 4 vCPUs (AMD EPYC).", "Our DFT code, r²SCAN DFPT Γ-point phonons, permittivity and Born charges with their ground state (14 atoms, 60 k-points, further k-points of its own for the field's response): 36 s on 16 vCPUs (AMD EPYC).", "pydefect, finite-size charge corrections, 16 runs: 2 to 4 s each on 4 vCPUs, summing to 43 s.", "Its runs, timed or not, include those on the perfect crystal, and any on an element, but not those behind its hull of competing phases."]}}